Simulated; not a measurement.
{"formula": "C12H8MnN2O4", "space_group": "C2/c", "property": "relaxed structure and formation energy", "method": {"name": "r²SCAN+rVV10", "program": "dft", "known_error": "On molecular and organic crystals with hydrogen in our tests, none with a Hubbard U, it put 14 formation energies 0.1 eV per atom below their measured enthalpies, and made volumes 5% too small, on average. Its competing phases and elements may have used one too. Put on one zero, their energies agreed within 0.13 meV per atom in nine of ten, but about one magnetic run in fifty ended in another state."}, "notes": ["The hull is built from a list of measured and predicted phases of these elements, in the same method. Most of those were relaxed by a learned potential and then loosely by DFT, which in a few left the potential's cell as it was.", "In our tests the cohesive energies of 22 transition metals missed by 0.4 eV per atom on average, and a compound carries its elements' errors in proportion.", "The formation energy leaves out zero-point energy, which matters with so much hydrogen.", "An organic compound can lie far above the hull and still keep, since its bonds change only over high barriers.", "The groups are judged by their atoms' distances, and leave out bonds to metals.", "A label such as H1 counts that element's sites, in the structure's order.", "The formation energy is relative to N₂ molecules, H₂ molecules, antiferromagnetic δ-Mn (lower in r²SCAN+rVV10 than its usual form), graphite and O₂ molecules.", "Our list of phases has no other structure of this formula, so none was compared.", "Without a U, the gap in r²SCAN+rVV10 of a compound with moments on an open d shell can be several times too narrow.", "r²SCAN+rVV10 can choose the wrong magnetic order, or give one to a crystal that really has none."], "caution": "Some of these results are doubtful; see the notes after them.", "values": {"formation_energy_eV_per_atom": -0.359, "energy_above_hull_meV_per_atom": 212, "cohesive_energy_eV_per_atom": 5.38, "band_gap_eV": 1.6, "gap_is_direct": true, "least_direct_gap_eV": 1.6, "density_g_per_cm3": 1.91, "volume_Å3_per_atom": 9.62, "magnetic_order": "antiferromagnetic", "kind_of_order_is_decided_in_this_method": true, "net_moment_μB_per_formula_unit": 0.0, "covalent_groups_of_non_metals_per_formula_unit": {"C6H4NO2": 2}, "dimensions_of_bonding": 3, "is_polar": false, "nearest_neighbours_Å": {"H–C": 1.08, "C–O": 1.25, "N–C": 1.34, "C–C": 1.39, "Mn–O": 2.11}, "neighbours": {"N": "2 C at 1.34 Å (117° apart) and 1 Mn at 2.33 Å", "H1, H2, H3 and H4": "1 C at 1.08 Å", "Mn": "4 O (2 at 2.11 and 2 at 2.17 Å) and 2 N at 2.33 Å [MnO₄N₂ octahedron, angles 84 to 108°]", "C1 and C4": "1 H at 1.08 Å, 1 N at 1.34 Å and 1 C at 1.39 Å (N–C–C 123 to 124°)", "C2 and C5": "1 H at 1.08 Å and 2 C at 1.39 Å (C–C–C 119°)", "C3": "2 O at 1.25 and 1.27 Å (126° apart) and 1 C at 1.50 Å", "C6": "3 C (2 at 1.39 and 1 at 1.50 Å)", "O1 and O2": "1 C at 1.25 to 1.27 Å and 1 Mn at 2.11 to 2.17 Å (C–O–Mn 139 to 151°)"}, "lowest_mixture_of_other_formulas": [{"formula": "C", "share_of_atoms": 0.417}, {"formula": "NH4CH2O2N", "space_group": "Ibam", "share_of_atoms": 0.306, "formation_energy_eV_per_atom": -0.731, "structure_is_from": "the Materials Project"}, {"formula": "MnO(OH)", "space_group": "P2_1/c", "share_of_atoms": 0.148, "formation_energy_eV_per_atom": -1.754, "structure_is_from": "the Materials Project"}, {"formula": "NH3·H2O", "space_group": "Pbca", "share_of_atoms": 0.13, "formation_energy_eV_per_atom": -0.675}], "energy_above_that_mixture_meV_per_atom": 212}, "structure": {"cell": {"a": 15.105, "b": 8.691, "c": 8.784, "beta": 115.67}, "sites": [["N", "8f", 0.0934, 0.2261, 0.1619], ["H", "8f", 0.0167, 0.1784, 0.5729], ["H", "8f", 0.0914, 0.0392, 0.8253], ["H", "8f", 0.2123, 0.2617, 0.3883], ["H", "8f", 0.2286, 0.4857, 0.9783], ["Mn", "4e", 0, 0.3836, 0.25], ["C", "8f", 0.0607, 0.1643, 0.0073], ["C", "8f", 0.1217, 0.0875, 0.9514], ["C", "8f", 0.1391, 0.3864, 0.6531], ["C", "8f", 0.1891, 0.2103, 0.2653], ["C", "8f", 0.2205, 0.0725, 0.0592], ["C", "8f", 0.2447, 0.3669, 0.7784], ["O", "8f", 0.0803, 0.4358, 0.7074], ["O", "8f", 0.1173, 0.3488, 0.5019]], "relaxed_in": "r²SCAN+rVV10", "before_relaxation": {"source": "a measured one from the Crystallography Open Database", "space_group": "C2/c", "cell": {"a": 14.918, "b": 9.349, "c": 8.805, "beta": 114.76}, "sites": [["N", "8f", 0.0929, 0.2265, 0.1643], ["H", "8f", 0.0036, 0.191, 0.56], ["H", "8f", 0.099, 0.058, 0.857], ["H", "8f", 0.2092, 0.244, 0.375], ["H", "8f", 0.2402, 0.48, 0.97], ["Mn", "4e", 0, 0.3839, 0.25], ["C", "8f", 0.0614, 0.1709, 0.0101], ["C", "8f", 0.1221, 0.0938, 0.9564], ["C", "8f", 0.1398, 0.3952, 0.6484], ["C", "8f", 0.188, 0.2044, 0.2674], ["C", "8f", 0.2201, 0.072, 0.0652], ["C", "8f", 0.2459, 0.3722, 0.7744], ["O", "8f", 0.0825, 0.4505, 0.7012], ["O", "8f", 0.1185, 0.3541, 0.5011]]}}, "measured": ["Measured at 198 K: a = 14.918 Å, b = 9.349 Å, c = 8.805 Å and β = 114.76° (Inorganic Chemistry, 2000; COD 4321316). The relaxed volume is 6.8% smaller. In the measured cell, the relaxed fractional coordinates put every atom but H within 0.16 Å of its measured place, and every H within 0.31 Å. A measured place of H is often rough, above all where it was found with X-rays, which hardly see H and put it too near the atom that it is bonded to."], "notes_on_the_results": {"notes": ["DFT reaches this structure both by itself and after a learned potential has taken the relaxation's first steps. No distortion of lower symmetry was looked for, except any that an order of spins or orbitals brings, so the crystal may be unstable against one.", "Its volume ends 7% smaller and its cell's b ends 7% shorter than in the measured structure from which it began.", "The band gap is direct, at the zone-boundary point k = (1, 0, 0). The valence bands are as high at a point near k = (1.1, 0, −0.3), to within 0.01 eV. Here k is in the reciprocal axes of the conventional cell."]}, "run_times": {"relaxation_and_ground_state": ["The learned potential PET-OMat, first guess at the structure, which DFT may not use (54 atoms): 31 s on 4 vCPUs (AMD EPYC).", "r²SCAN+rVV10 single point, 21 runs (spin-polarised): from 10 s (54 atoms, 3×3×3 k-mesh, light settings) to 79 s (54 atoms, 96 k-points) on 16 vCPUs (AMD EPYC), summing to 8.2 min.", "r²SCAN+rVV10 relaxation, 5 runs (54 atoms, spin-polarised): from 16 s (3×3×3 k-mesh, 2 steps) to 83 s (24 k-points, 12 steps) on 16 vCPUs (AMD EPYC), summing to 3.8 min.", "r²SCAN+rVV10 single point with band energies, 2 runs (54 atoms, 96 k-points, spin-polarised): 52 s (bands at 14 k-points) and 1.8 min (bands at 65 k-points) on 16 vCPUs (AMD EPYC).", "Together these used 3.9 vCPU-hours."]}}